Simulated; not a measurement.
{"series": "A free film of monoclinic (P2₁/c) Hf0.5Zr0.5O2 with (-111) faces, 6 layers of cations thick, at its crystal's own lattice, with both faces ended alike, doped with 1 × (2 Gd for Hf and 1 O vacancy) in the cell", "what_changes": "the ending", "about": "These values are gathered from the members' own records, and the series may have further members that aren't given here. A pair of members is compared in the methods that have both. The methods disagree on it if two put it in opposite orders, each by more than any stated margin, and it's otherwise too close to tell if one is within that margin. Signs are counted likewise. A percentage is null where the mean size is within the margin. Agreement between methods doesn't show that they're right.", "quantities": [{"quantity": "the segregation energy from the middle to the top layer, in eV for each atom of the first-named dopant", "methods_and_checks": ["Single points, in VASP unless another code is named, on r²SCAN+rVV10 structures that the learned potential PET-MAD searched, at 0 K with static nuclei. One-shot HSE06 is HSE06's energy and levels on r²SCAN+rVV10's orbitals, without self-consistency. Each member is in the lowest form that was found to keep its phase and its dopants' depth, and their sites in those needn't be alike. r²SCAN+rVV10's segregation energies, against 4 estimated from annealed surfaces (Y in ZrO2 and Al2O3, Ca in MgO and Mg in Al2O3): 143% off on average (our mark is 50%), and 3 are too large in size; 4 of 4 have the right sign. This missed our marks. Their trends across dopants, and the solution energies, are unchecked. A search with twice the effort, from another seed, found a lower form, by over 0.05 eV a cell, in 3 of 35 of the dopants' depths that keep their phase. The largest gain was 1.05 eV a cell, or 70% of their mean solution energy."], "members": [{"member": "bare", "note": "Its record lists doubts. With the dopants in the second layer, the O vacancy has ended at or partly at the top face, so the values there include its own segregation.", "r²SCAN+rVV10": -1.16, "r²SCAN": -1.136, "PBEsol": -1.078, "LDA": -1.11, "one-shot HSE06": -1.122}, {"member": "2 × (H2O taken up) on each face", "r²SCAN+rVV10": -0.953, "r²SCAN": -0.934, "PBEsol": -0.867, "LDA": -0.884, "one-shot HSE06": -0.922}], "agreement": {"margin": 0.03, "all methods": {"on_each_member's_sign": {"agree": 2, "disagree": 0}, "on_each_pair's_order": {"agree": 1, "disagree": 0}}, "r²SCAN against r²SCAN+rVV10": {"on_each_member's_sign": {"agree": 2, "disagree": 0}, "on_each_pair's_order": {"agree": 1, "disagree": 0}, "mean_difference": 0.0215, "mean_absolute_difference_as_percent_of_the_mean_size": 2.0, "mean_absolute_difference_in_changes_between_members_as_percent_of_their_mean_size": 2.4}, "PBEsol against r²SCAN+rVV10": {"on_each_member's_sign": {"agree": 2, "disagree": 0}, "on_each_pair's_order": {"agree": 1, "disagree": 0}, "mean_difference": 0.084, "mean_absolute_difference_as_percent_of_the_mean_size": 8.0, "mean_absolute_difference_in_changes_between_members_as_percent_of_their_mean_size": 1.9}, "LDA against r²SCAN+rVV10": {"on_each_member's_sign": {"agree": 2, "disagree": 0}, "on_each_pair's_order": {"agree": 1, "disagree": 0}, "mean_difference": 0.0595, "mean_absolute_difference_as_percent_of_the_mean_size": 5.6, "mean_absolute_difference_in_changes_between_members_as_percent_of_their_mean_size": 9.2}, "one-shot HSE06 against r²SCAN+rVV10": {"on_each_member's_sign": {"agree": 2, "disagree": 0}, "on_each_pair's_order": {"agree": 1, "disagree": 0}, "mean_difference": 0.0345, "mean_absolute_difference_as_percent_of_the_mean_size": 3.3, "mean_absolute_difference_in_changes_between_members_as_percent_of_their_mean_size": 3.4}}}, {"quantity": "the segregation energy from the middle to the second layer, in eV for each atom of the first-named dopant", "methods_and_checks": ["Single points, in VASP unless another code is named, on r²SCAN+rVV10 structures that the learned potential PET-MAD searched, at 0 K with static nuclei. One-shot HSE06 is HSE06's energy and levels on r²SCAN+rVV10's orbitals, without self-consistency. Each member is in the lowest form that was found to keep its phase and its dopants' depth, and their sites in those needn't be alike. r²SCAN+rVV10's segregation energies, against 4 estimated from annealed surfaces (Y in ZrO2 and Al2O3, Ca in MgO and Mg in Al2O3): 143% off on average (our mark is 50%), and 3 are too large in size; 4 of 4 have the right sign. This missed our marks. Their trends across dopants, and the solution energies, are unchecked. A search with twice the effort, from another seed, found a lower form, by over 0.05 eV a cell, in 3 of 35 of the dopants' depths that keep their phase. The largest gain was 1.05 eV a cell, or 70% of their mean solution energy."], "members": [{"member": "bare", "note": "Its record lists doubts. With the dopants in the second layer, the O vacancy has ended at or partly at the top face, so the values there include its own segregation.", "r²SCAN+rVV10": -0.548, "r²SCAN": -0.499, "PBEsol": -0.508, "LDA": -0.615, "one-shot HSE06": -0.5}, {"member": "2 × (H2O taken up) on each face", "r²SCAN+rVV10": -0.252, "r²SCAN": -0.253, "PBEsol": -0.257, "LDA": -0.277, "one-shot HSE06": -0.253}], "agreement": {"margin": 0.03, "all methods": {"on_each_member's_sign": {"agree": 2, "disagree": 0}, "on_each_pair's_order": {"agree": 1, "disagree": 0}}, "r²SCAN against r²SCAN+rVV10": {"on_each_member's_sign": {"agree": 2, "disagree": 0}, "on_each_pair's_order": {"agree": 1, "disagree": 0}, "mean_difference": 0.024, "mean_absolute_difference_as_percent_of_the_mean_size": 6.3, "mean_absolute_difference_in_changes_between_members_as_percent_of_their_mean_size": 16.9}, "PBEsol against r²SCAN+rVV10": {"on_each_member's_sign": {"agree": 2, "disagree": 0}, "on_each_pair's_order": {"agree": 1, "disagree": 0}, "mean_difference": 0.0175, "mean_absolute_difference_as_percent_of_the_mean_size": 5.6, "mean_absolute_difference_in_changes_between_members_as_percent_of_their_mean_size": 15.2}, "LDA against r²SCAN+rVV10": {"on_each_member's_sign": {"agree": 2, "disagree": 0}, "on_each_pair's_order": {"agree": 1, "disagree": 0}, "mean_difference": -0.046, "mean_absolute_difference_as_percent_of_the_mean_size": 11.5, "mean_absolute_difference_in_changes_between_members_as_percent_of_their_mean_size": 14.2}, "one-shot HSE06 against r²SCAN+rVV10": {"on_each_member's_sign": {"agree": 2, "disagree": 0}, "on_each_pair's_order": {"agree": 1, "disagree": 0}, "mean_difference": 0.0235, "mean_absolute_difference_as_percent_of_the_mean_size": 6.1, "mean_absolute_difference_in_changes_between_members_as_percent_of_their_mean_size": 16.6}}}, {"quantity": "the segregation energy from the second to the top layer, in eV for each atom of the first-named dopant", "methods_and_checks": ["Single points, in VASP unless another code is named, on r²SCAN+rVV10 structures that the learned potential PET-MAD searched, at 0 K with static nuclei. One-shot HSE06 is HSE06's energy and levels on r²SCAN+rVV10's orbitals, without self-consistency. Each member is in the lowest form that was found to keep its phase and its dopants' depth, and their sites in those needn't be alike. r²SCAN+rVV10's segregation energies, against 4 estimated from annealed surfaces (Y in ZrO2 and Al2O3, Ca in MgO and Mg in Al2O3): 143% off on average (our mark is 50%), and 3 are too large in size; 4 of 4 have the right sign. This missed our marks. Their trends across dopants, and the solution energies, are unchecked. A search with twice the effort, from another seed, found a lower form, by over 0.05 eV a cell, in 3 of 35 of the dopants' depths that keep their phase. The largest gain was 1.05 eV a cell, or 70% of their mean solution energy."], "members": [{"member": "bare", "note": "Its record lists doubts. With the dopants in the second layer, the O vacancy has ended at or partly at the top face, so the values there include its own segregation.", "r²SCAN+rVV10": -0.613, "r²SCAN": -0.637, "PBEsol": -0.57, "LDA": -0.495, "one-shot HSE06": -0.622}, {"member": "2 × (H2O taken up) on each face", "r²SCAN+rVV10": -0.701, "r²SCAN": -0.681, "PBEsol": -0.61, "LDA": -0.608, "one-shot HSE06": -0.67}], "agreement": {"margin": 0.03, "all methods": {"on_each_member's_sign": {"agree": 2, "disagree": 0}, "on_each_pair's_order": {"agree": 1, "disagree": 0}}, "r²SCAN against r²SCAN+rVV10": {"on_each_member's_sign": {"agree": 2, "disagree": 0}, "on_each_pair's_order": {"agree": 1, "disagree": 0}, "mean_difference": -0.002, "mean_absolute_difference_as_percent_of_the_mean_size": 3.3, "mean_absolute_difference_in_changes_between_members_as_percent_of_their_mean_size": 50.0}, "PBEsol against r²SCAN+rVV10": {"on_each_member's_sign": {"agree": 2, "disagree": 0}, "on_each_pair's_order": {"agree": 1, "disagree": 0}, "mean_difference": 0.067, "mean_absolute_difference_as_percent_of_the_mean_size": 10.2, "mean_absolute_difference_in_changes_between_members_as_percent_of_their_mean_size": 54.5}, "LDA against r²SCAN+rVV10": {"on_each_member's_sign": {"agree": 2, "disagree": 0}, "on_each_pair's_order": {"agree": 1, "disagree": 0}, "mean_difference": 0.105, "mean_absolute_difference_as_percent_of_the_mean_size": 16.1, "mean_absolute_difference_in_changes_between_members_as_percent_of_their_mean_size": 28.4}, "one-shot HSE06 against r²SCAN+rVV10": {"on_each_member's_sign": {"agree": 2, "disagree": 0}, "on_each_pair's_order": {"agree": 1, "disagree": 0}, "mean_difference": 0.011, "mean_absolute_difference_as_percent_of_the_mean_size": 3.0, "mean_absolute_difference_in_changes_between_members_as_percent_of_their_mean_size": 45.5}}}, {"quantity": "the solution energy in the middle, against the dopants' and the host's own compounds, in eV for each atom of the first-named dopant", "methods_and_checks": ["Single points, in VASP unless another code is named, on r²SCAN+rVV10 structures that the learned potential PET-MAD searched, at 0 K with static nuclei. One-shot HSE06 is HSE06's energy and levels on r²SCAN+rVV10's orbitals, without self-consistency. Each member is in the lowest form that was found to keep its phase and its dopants' depth, and their sites in those needn't be alike. r²SCAN+rVV10's segregation energies, against 4 estimated from annealed surfaces (Y in ZrO2 and Al2O3, Ca in MgO and Mg in Al2O3): 143% off on average (our mark is 50%), and 3 are too large in size; 4 of 4 have the right sign. This missed our marks. Their trends across dopants, and the solution energies, are unchecked. A search with twice the effort, from another seed, found a lower form, by over 0.05 eV a cell, in 3 of 35 of the dopants' depths that keep their phase. The largest gain was 1.05 eV a cell, or 70% of their mean solution energy."], "members": [{"member": "bare", "note": "Its record lists doubts. With the dopants in the second layer, the O vacancy has ended at or partly at the top face, so the values there include its own segregation.", "r²SCAN+rVV10": 0.733, "r²SCAN": 0.753, "PBEsol": 0.687, "LDA": 0.639, "one-shot HSE06": 0.725}, {"member": "2 × (H2O taken up) on each face", "r²SCAN+rVV10": 0.728, "r²SCAN": 0.753, "PBEsol": 0.667, "LDA": 0.6, "one-shot HSE06": 0.729}], "agreement": {"margin": 0.03, "all methods": {"on_each_member's_sign": {"agree": 2, "disagree": 0}, "on_each_pair's_order": {"agree": 0, "disagree": 0, "too_close_to_tell": 1}}, "r²SCAN against r²SCAN+rVV10": {"on_each_member's_sign": {"agree": 2, "disagree": 0}, "on_each_pair's_order": {"agree": 0, "disagree": 0, "too_close_to_tell": 1}, "mean_difference": 0.0225, "mean_absolute_difference_as_percent_of_the_mean_size": 3.1, "mean_absolute_difference_in_changes_between_members_as_percent_of_their_mean_size": null}, "PBEsol against r²SCAN+rVV10": {"on_each_member's_sign": {"agree": 2, "disagree": 0}, "on_each_pair's_order": {"agree": 0, "disagree": 0, "too_close_to_tell": 1}, "mean_difference": -0.0535, "mean_absolute_difference_as_percent_of_the_mean_size": 7.3, "mean_absolute_difference_in_changes_between_members_as_percent_of_their_mean_size": null}, "LDA against r²SCAN+rVV10": {"on_each_member's_sign": {"agree": 2, "disagree": 0}, "on_each_pair's_order": {"agree": 0, "disagree": 0, "too_close_to_tell": 1}, "mean_difference": -0.111, "mean_absolute_difference_as_percent_of_the_mean_size": 15.2, "mean_absolute_difference_in_changes_between_members_as_percent_of_their_mean_size": null}, "one-shot HSE06 against r²SCAN+rVV10": {"on_each_member's_sign": {"agree": 2, "disagree": 0}, "on_each_pair's_order": {"agree": 0, "disagree": 0, "too_close_to_tell": 1}, "mean_difference": -0.0035, "mean_absolute_difference_as_percent_of_the_mean_size": 0.6, "mean_absolute_difference_in_changes_between_members_as_percent_of_their_mean_size": null}}}, {"quantity": "the solution energy in the top layer, against the dopants' and the host's own compounds, in eV for each atom of the first-named dopant", "methods_and_checks": ["Single points, in VASP unless another code is named, on r²SCAN+rVV10 structures that the learned potential PET-MAD searched, at 0 K with static nuclei. One-shot HSE06 is HSE06's energy and levels on r²SCAN+rVV10's orbitals, without self-consistency. Each member is in the lowest form that was found to keep its phase and its dopants' depth, and their sites in those needn't be alike. r²SCAN+rVV10's segregation energies, against 4 estimated from annealed surfaces (Y in ZrO2 and Al2O3, Ca in MgO and Mg in Al2O3): 143% off on average (our mark is 50%), and 3 are too large in size; 4 of 4 have the right sign. This missed our marks. Their trends across dopants, and the solution energies, are unchecked. A search with twice the effort, from another seed, found a lower form, by over 0.05 eV a cell, in 3 of 35 of the dopants' depths that keep their phase. The largest gain was 1.05 eV a cell, or 70% of their mean solution energy."], "members": [{"member": "bare", "note": "Its record lists doubts. With the dopants in the second layer, the O vacancy has ended at or partly at the top face, so the values there include its own segregation.", "r²SCAN+rVV10": -0.427, "r²SCAN": -0.384, "PBEsol": -0.392, "LDA": -0.472, "one-shot HSE06": -0.397}, {"member": "2 × (H2O taken up) on each face", "r²SCAN+rVV10": -0.225, "r²SCAN": -0.181, "PBEsol": -0.199, "LDA": -0.284, "one-shot HSE06": -0.194}], "agreement": {"margin": 0.03, "all methods": {"on_each_member's_sign": {"agree": 2, "disagree": 0}, "on_each_pair's_order": {"agree": 1, "disagree": 0}}, "r²SCAN against r²SCAN+rVV10": {"on_each_member's_sign": {"agree": 2, "disagree": 0}, "on_each_pair's_order": {"agree": 1, "disagree": 0}, "mean_difference": 0.0435, "mean_absolute_difference_as_percent_of_the_mean_size": 13.3, "mean_absolute_difference_in_changes_between_members_as_percent_of_their_mean_size": 0.5}, "PBEsol against r²SCAN+rVV10": {"on_each_member's_sign": {"agree": 2, "disagree": 0}, "on_each_pair's_order": {"agree": 1, "disagree": 0}, "mean_difference": 0.0305, "mean_absolute_difference_as_percent_of_the_mean_size": 9.4, "mean_absolute_difference_in_changes_between_members_as_percent_of_their_mean_size": 4.5}, "LDA against r²SCAN+rVV10": {"on_each_member's_sign": {"agree": 2, "disagree": 0}, "on_each_pair's_order": {"agree": 1, "disagree": 0}, "mean_difference": -0.052, "mean_absolute_difference_as_percent_of_the_mean_size": 16.0, "mean_absolute_difference_in_changes_between_members_as_percent_of_their_mean_size": 6.9}, "one-shot HSE06 against r²SCAN+rVV10": {"on_each_member's_sign": {"agree": 2, "disagree": 0}, "on_each_pair's_order": {"agree": 1, "disagree": 0}, "mean_difference": 0.0305, "mean_absolute_difference_as_percent_of_the_mean_size": 9.4, "mean_absolute_difference_in_changes_between_members_as_percent_of_their_mean_size": 0.5}}}, {"quantity": "the change in the top's vacuum level over the bottom's, with the dopants in the top layer, in eV", "methods_and_checks": [{"for": ["bare"], "about": "Single points, in VASP unless another code is named, on r²SCAN+rVV10 structures that the learned potential PET-MAD searched, at 0 K with static nuclei. One-shot HSE06 is HSE06's energy and levels on r²SCAN+rVV10's orbitals, without self-consistency. Each member is in the lowest form that was found to keep its phase and its dopants' depth, and their sites in those needn't be alike. It hasn't been checked against measurements. A search with twice the effort, from another seed, found a lower form, by over 0.05 eV a cell, in 3 of 35 of the dopants' depths that keep their phase. The largest gain was 1.05 eV a cell, or 70% of their mean solution energy. A doped film often has several nearly tied forms, and which is lowest can change the vacuum's step by 1 eV, or as much as its whole size."}, {"for": ["2 × (H2O taken up) on each face"], "about": "Single points, in VASP unless another code is named, on r²SCAN+rVV10 structures that the learned potential PET-MAD searched, at 0 K with static nuclei. One-shot HSE06 is HSE06's energy and levels on r²SCAN+rVV10's orbitals, without self-consistency. Each member is in the lowest form that was found to keep its phase and its dopants' depth, and their sites in those needn't be alike. It hasn't been checked against measurements. A search with twice the effort, from another seed, found a lower form, by over 0.05 eV a cell, in 3 of 35 of the dopants' depths that keep their phase. The largest gain was 1.05 eV a cell, or 70% of their mean solution energy. With hydrogen on the faces, the levels depend on which of several nearly tied arrangements is lowest. In 33 of our first 94 watered films with several forms, those within 0.1 eV of each other differed by over 0.5 eV in the vacuum's step, and by up to 1.9 eV, or 30% of an ionisation energy. A doped film often has several nearly tied forms, and which is lowest can change the vacuum's step by 1 eV, or as much as its whole size."}], "members": [{"member": "bare", "note": "Its record lists doubts. With the dopants in the second layer, the O vacancy has ended at or partly at the top face, so the values there include its own segregation.", "r²SCAN+rVV10": -1.16, "r²SCAN": -1.16, "PBEsol": -1.11, "LDA": -1.11}, {"member": "2 × (H2O taken up) on each face", "r²SCAN+rVV10": -1.51, "r²SCAN": -1.52, "PBEsol": -1.47, "LDA": -1.47}], "agreement": {"margin": 0.05, "all methods": {"on_each_member's_sign": {"agree": 2, "disagree": 0}, "on_each_pair's_order": {"agree": 1, "disagree": 0}}, "r²SCAN against r²SCAN+rVV10": {"on_each_member's_sign": {"agree": 2, "disagree": 0}, "on_each_pair's_order": {"agree": 1, "disagree": 0}, "mean_difference": -0.005, "mean_absolute_difference_as_percent_of_the_mean_size": 0.4, "mean_absolute_difference_in_changes_between_members_as_percent_of_their_mean_size": 2.9}, "PBEsol against r²SCAN+rVV10": {"on_each_member's_sign": {"agree": 2, "disagree": 0}, "on_each_pair's_order": {"agree": 1, "disagree": 0}, "mean_difference": 0.045, "mean_absolute_difference_as_percent_of_the_mean_size": 3.4, "mean_absolute_difference_in_changes_between_members_as_percent_of_their_mean_size": 2.9}, "LDA against r²SCAN+rVV10": {"on_each_member's_sign": {"agree": 2, "disagree": 0}, "on_each_pair's_order": {"agree": 1, "disagree": 0}, "mean_difference": 0.045, "mean_absolute_difference_as_percent_of_the_mean_size": 3.4, "mean_absolute_difference_in_changes_between_members_as_percent_of_their_mean_size": 2.9}}}]}